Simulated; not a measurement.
{"formula": "CaCu2Ga5", "space_group": "Immm", "property": "orbital make-up of the electronic states", "method": {"name": "r²SCAN, with Löwdin's projections of the states", "program": "our DFT code", "known_error": "In our tests on 61 crystals, our DFT code and VASP agreed within 0.05 eV on a centre and 1 point on a share nine times in ten, but another choice of orbitals often changes a share by 10 to 60% of itself, and typically moves a centre by 0.1 eV, or by 0.3 for an early metal's d and 0.7 for a metal's p."}, "notes": ["Our DFT code projects the states on free atoms' orbitals, made orthogonal by Löwdin's method, and our own script averages over energy, so counts and shares are approximate.", "A shell's centre is the mean energy of the middle 80% of its filled states, over all its element's atoms, and its marks are the means around their 10% and 90% points. Its count includes its share of the bonds, so a formally empty shell has one too.", "Energies are from the Fermi level, and states are counted down to −12 eV, or −17 for Ga 4s and Ga 4p. A shell may have gaps between its marks, so its centre is a mean and needn't be a level. Weight in a distant band can pull a mark far out, and the centre too.", "Densities of states are of both spins, and are converged to about 5%, except beside narrow peaks and in dips. Those at the Fermi level are averaged over about 0.1 eV, so beside a steep edge they take in its tail.", "The rest of the states lies in shells that aren't named, such as most elements' outer s, or in no orbital, as between the atoms. Most metals' empty p shells aren't projected on, so their neighbours' counts and shares take in part of that weight.", "The empty d shell of Ca is projected on for the shares, and not for the counts.", "The d shell of Ca is wide enough to take in part of the neighbours' states, so its weight at the Fermi level can be too high."], "values": {"filled_shells": {"Cu 3d": {"electrons_per_atom": 9.7, "centre_eV": -3.94, "lower_mark_eV": -4.8, "upper_mark_eV": -2.9}, "Ga 4s": {"electrons_per_atom": 1.2, "centre_eV": -6.5, "lower_mark_eV": -10.5, "upper_mark_eV": -1.8}, "Ga 4p": {"electrons_per_atom": 2.3, "centre_eV": -3.89, "lower_mark_eV": -8.8, "upper_mark_eV": -0.9}}, "states_at_the_fermi_level_per_eV_per_atom": 0.26, "mean_states_per_eV_per_atom_in_ranges_from_the_fermi_level": {"−1.5 to 0 eV": 0.3, "−0.3 to 0 eV": 0.26, "0 to 0.3 eV": 0.26, "0 to 1.5 eV": 0.27}, "shares_at_the_fermi_level_percent": {"Ga 4p": 56, "Ga 4s": 17, "Ca 3d": 11, "Cu 3d": 8, "the rest": 8}, "states_at_the_fermi_level_per_eV_per_atom_of_its_element": {"Ca 3d": 0.22, "Cu 3d": 0.084, "Ga 4s": 0.071, "Ga 4p": 0.23}}, "structure": {"cell": {"a": 3.96, "b": 7.093, "c": 9.696}, "sites": [["Ca", "2a", 0, 0, 0], ["Cu", "4j", 0.5, 0, 0.2534], ["Ga", "2d", 0.5, 0, 0.5], ["Ga", "8l", 0, 0.1914, 0.3513]], "relaxed_in": "r²SCAN", "starting_structure": "a calculated one from the Alexandria database"}, "ground_state": {"method": "r²SCAN", "program": "our DFT code", "energy_above_hull_meV_per_atom": 33, "magnetic_order": "none"}, "notes_on_the_results": {"notes": ["Within 1.5 eV of the Fermi level the density of states, per eV and atom and averaged over about 0.1 eV, is highest (0.43) at the upper end of that range. Within 1.5 eV of the Fermi level it is lowest (0.19) at +0.75 eV.", "The remaining notes are on the crystal's structure and ground state.", "The crystal's relaxation began in space group C2/m with 8 atoms in the primitive cell, and ended within 0.03 Å of the higher symmetry of space group Immm."]}, "run_times": {"this_property": ["Our DFT code, r²SCAN single point with density of states, 2 runs (8 atoms, 360 k-points, 2,592-point k-mesh for the density of states): 32 to 35 s each on 16 vCPUs (AMD EPYC).", "Of these, the runs added for the analysis of the shells (methods run: r²SCAN) used 9.3 vCPU-minutes.", "Of these, the runs added for the analysis of the Fermi level (methods run: r²SCAN) used 8.5 vCPU-minutes.", "A calculation may also rest on runs that weren't added for it."]}}